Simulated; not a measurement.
{"formula": "Sr3MgRu2O9", "space_group": "P2_1/c", "property": "band gap", "method": {"name": "HSE06, without phonons or spin–orbit coupling", "program": "dft", "known_error": "In our one test on a magnet of a 4d or 5d metal HSE06's gap was about 2 eV wider than the measured one, and in 44 magnetic insulators of 3d metals it missed by 0.7 eV on average."}, "notes": ["Excitations within a partly filled d shell can absorb light far below this gap.", "The remaining notes are on the crystal's structure and ground state.", "r²SCAN can choose the wrong magnetic order, or give one to a crystal that really has none."], "caution": "The crystal's structure or ground state is in some doubt; see the notes after the results.", "values": {"band_gap_eV": 2.57, "gap_type": "direct", "valence_top_at": "Γ", "conduction_bottom_at": "Γ", "least_direct_gap_eV": 2.57}, "structure": {"cell": {"a": 13.658, "b": 5.549, "c": 9.631, "beta": 90.33}, "sites": [["Sr", "4e", 0.0821, 0.0079, 0.666], ["Sr", "4e", 0.2496, 0.508, 0.5002], ["Sr", "4e", 0.4192, 0.0089, 0.3326], ["Mg", "2a", 0, 0, 0], ["Mg", "2b", 0.5, 0, 0], ["Ru", "4e", 0.1646, 0.4997, 0.8334], ["Ru", "4e", 0.3354, 0.5005, 0.1668], ["O", "4e", 0.0726, 0.0016, 0.1855], ["O", "4e", 0.0903, 0.7305, 0.9324], ["O", "4e", 0.0983, 0.245, 0.9241], ["O", "4e", 0.2373, 0.7358, 0.2377], ["O", "4e", 0.2464, 0.2368, 0.2289], ["O", "4e", 0.2659, 0.5023, 0.9834], ["O", "4e", 0.3992, 0.4979, 0.3419], ["O", "4e", 0.416, 0.744, 0.6046], ["O", "4e", 0.4244, 0.2303, 0.596]], "relaxed_in": "r²SCAN", "starting_structure": "a guess, made by putting other elements into another crystal's structure, and relaxing or resizing it with learned potentials"}, "ground_state": {"method": "r²SCAN", "program": "dft", "energy_above_hull_meV_per_atom": 0, "band_gap_eV": 1.24, "magnetic_order": "antiferromagnetic"}, "notes_on_the_results": {"notes": ["The remaining notes are on the crystal's structure and ground state.", "The ground state leaves out spin–orbit coupling, which is strong on Ru, and can change or remove the moments, and with them the order and any gap."]}, "run_times": {"this_property": ["HSE06 single point with band energies (60 atoms, 8 k-points, bands at 4 k-points, spin-polarised): 1.9 min on 32 vCPUs (AMD EPYC)."]}}